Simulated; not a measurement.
{"formula": "Tb(SO4)(OH)", "space_group": "P2_1/c", "property": "band gap", "method": {"name": "HSE06, without phonons or spin–orbit coupling", "program": "our DFT code"}, "notes": ["Real 4f levels can lie within the gap, and absorb light below it.", "The remaining notes are on the crystal's structure and ground state.", "Tb is calculated as trivalent, with its 4f electrons held in the core, so their moment and levels are left out. Its PAW file is pslibrary's, regenerated with an added f projector that was set by agreement with VASP."], "values": {"band_gap_eV": 7.57, "gap_type": "direct", "valence_top_at": "Γ", "conduction_bottom_at": "Γ", "least_direct_gap_eV": 7.57}, "structure": {"cell": {"a": 7.989, "b": 10.945, "c": 11.042, "beta": 132.5}, "sites": [["Tb", "4e", 0.2109, 0.0618, 0.3723], ["Tb", "4e", 0.2777, 0.5758, 0.5895], ["H", "4e", 0.0466, 0.12, 0.8821], ["H", "4e", 0.4493, 0.5874, 0.1431], ["S", "4e", 0.1336, 0.1713, 0.6345], ["S", "4e", 0.4091, 0.691, 0.366], ["O", "4e", 0.0293, 0.5459, 0.6298], ["O", "4e", 0.0482, 0.5953, 0.9027], ["O", "4e", 0.0962, 0.1995, 0.1565], ["O", "4e", 0.125, 0.1721, 0.4973], ["O", "4e", 0.2297, 0.6277, 0.3497], ["O", "4e", 0.3189, 0.7376, 0.206], ["O", "4e", 0.3542, 0.1263, 0.7832], ["O", "4e", 0.4069, 0.1045, 0.0711], ["O", "4e", 0.4854, 0.0126, 0.3566], ["O", "4e", 0.4933, 0.7058, 0.9799]], "relaxed_in": "r²SCAN", "starting_structure": "a measured one from the Crystallography Open Database"}, "ground_state": {"method": "r²SCAN", "program": "our DFT code", "energy_above_hull_meV_per_atom": 0, "band_gap_eV": 6.33, "magnetic_order_without_4f_moments": "none"}, "notes_on_the_results": {"notes": ["The remaining notes are on the crystal's structure and ground state.", "Tb's filled 4f level can really lie above the anions' bands, and narrow the gap greatly. Tb₂O₃'s measured optical gap is 3.8 eV (quoted by Gillen et al., arXiv:1208.0503), while in our test HSE06 gave 5.1 with Tb's 4f shell frozen."], "on_the_method": {"known_error": "In our tests on 19 crystals other than halides to which it gave over 6 eV, HSE06 missed the measured gap, mostly an edge of absorption, by 0.65 eV on average, and was usually too narrow."}}, "run_times": {"this_property": ["Our DFT code, HSE06 single point with band energies (64 atoms, 8 k-points, bands at 4 k-points): 5.4 min on 32 vCPUs (AMD EPYC)."]}}